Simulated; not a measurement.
{"formula": "Sn(PO4)F", "space_group": "Pnma", "property": "Seebeck coefficient against doping and temperature", "of": {"carriers": "electrons"}, "method": {"name": "Boltzmann equation at a constant relaxation time, on r²SCAN's bands with spin–orbit coupling", "program": "The DFT code and BoltzTraP2 26.3.1", "known_error": "In our only tests with gaps over 1 eV in r²SCAN, on three oxides and TiCoSb, whose gaps reach 2.2 eV, it fell short of all 14 measured coefficients, typically by a third."}, "notes": ["BoltzTraP2 interpolated the bands from 100 k-points that symmetry leaves distinct, and misses further points near the edges by about 1 meV.", "Each mass is that of one parabolic band with as many electrons and the same conductivity or Seebeck coefficient.", "The values without an axis are for grains of all orientations side by side.", "While one sign of carrier conducts, the coefficient depends on how the relaxation time changes with energy, and not on its length. The second set of values has scattering in proportion to the density of states, which in doped crystals missed measurements by more, nearly always falling short, and sometimes had the wrong sign.", "The highest power factor is sought among the dopings of 10¹⁷ to 10²¹ per cm³ that give the coefficient the carriers' own sign, and leave the Fermi level within 0.5 eV of the gap.", "Doping only moves the Fermi level in the static crystal's bands, which is crude at 10²¹ per cm³. Phonon drag and polarons are left out, and whether the crystal can be so doped or so heated isn't calculated.", "The remaining notes are on the crystal's structure and ground state.", "The gap in r²SCAN is typically 20 to 30% too narrow, by our tests."], "caution": "Some of these results are doubtful; see the notes after them.", "structure": {"cell": {"a": 7.731, "b": 6.4, "c": 7.254}, "sites": [["Sn", "4c", 0.1264, 0.25, 0.248], ["P", "4c", 0.3732, 0.25, 0.6285], ["O", "4c", 0.0399, 0.25, 0.9872], ["O", "4c", 0.2111, 0.25, 0.5077], ["O", "8d", 0.1284, 0.5607, 0.2575], ["F", "4c", 0.3775, 0.25, 0.1536]], "relaxed_in": "r²SCAN", "starting_structure": "a calculated one from the Materials Project"}, "values": {"net_doping_per_cm3": [1e+18, 1e+19, 1e+20, 1e+21], "seebeck_coefficient_microvolt_per_K": {"300 K": [-401, -211, -68, null], "600 K": [-492, -296, -123, null], "900 K": [-546, -349, -166, null]}, "seebeck_coefficient_with_scattering_by_density_of_states_microvolt_per_K": {"300 K": [-352, -168, -44, null], "600 K": [-442, -249, -85, null], "900 K": [-494, -298, -120, null]}, "seebeck_coefficient_by_axis_microvolt_per_K": {"a": {"300 K": [-401, -211, -68, null], "600 K": [-492, -296, -123, null], "900 K": [-546, -349, -166, null]}, "b": {"300 K": [-402, -212, -68, null], "600 K": [-493, -298, -125, null], "900 K": [-548, -352, -168, null]}, "c": {"300 K": [-400, -210, -67, null], "600 K": [-490, -294, -120, null], "900 K": [-542, -345, -161, null]}}, "conductivity_over_relaxation_time_1e18_per_ohm_m_s": {"300 K": [0.058, 0.58, 5.5, null], "600 K": [0.056, 0.56, 5.4, null], "900 K": [0.055, 0.54, 5.3, null]}, "conductivity_over_relaxation_time_by_axis_1e18_per_ohm_m_s": {"a": {"300 K": [0.052, 0.52, 5.0, null], "600 K": [0.051, 0.5, 4.9, null], "900 K": [0.049, 0.49, 4.7, null]}, "b": {"300 K": [0.078, 0.78, 7.5, null], "600 K": [0.076, 0.76, 7.4, null], "900 K": [0.075, 0.74, 7.3, null]}, "c": {"300 K": [0.044, 0.44, 4.1, null], "600 K": [0.042, 0.42, 4.0, null], "900 K": [0.04, 0.4, 3.8, null]}}, "fermi_level_above_the_conduction_band_bottom_eV": {"300 K": [-0.06, 0.01, 0.15, null], "600 K": [-0.17, -0.04, 0.14, null], "900 K": [-0.3, -0.12, 0.11, null]}, "conductivity_mass_in_electron_masses": {"300 K": [0.48, 0.49, 0.51, null], "600 K": [0.5, 0.5, 0.52, null], "900 K": [0.52, 0.52, 0.53, null]}, "seebeck_mass_in_electron_masses": {"300 K": [0.49, 0.49, 0.5, null], "600 K": [0.49, 0.5, 0.5, null], "900 K": [0.5, 0.5, 0.51, null]}, "highest_power_factor_over_relaxation_time_1e10_W_per_m_K2_s": {"300 K": 3.0, "600 K": 8.3, "900 K": 15}, "doping_at_that_power_factor_per_cm3": {"300 K": 3e+19, "600 K": 8e+19, "900 K": 2e+20}, "seebeck_coefficient_at_that_power_factor_microvolt_per_K": {"300 K": -128, "600 K": -135, "900 K": -135}, "gap_of_these_bands_eV": 3.79}, "ground_state": {"method": "r²SCAN", "program": "dft", "energy_above_hull_meV_per_atom": 0, "magnetic_order": "none"}, "notes_on_the_results": {"notes": ["The bands have a gap of 3.79 eV, against a gap of 3.78 eV without spin–orbit coupling.", "Within 0.3 eV of their bottom, the conduction bands have minima at Γ (one valley).", "A null Seebeck coefficient at one doping is where the Fermi level would lie over 0.5 eV beyond the gap, which wasn't calculated."]}, "run_times": {"this_property": ["r²SCAN+SOC single point with band energies, 3 runs (28 atoms, 36 k-points): from 20 s (bands at 30 k-points) to 75 s (bands at 26 k-points) on 16 vCPUs, summing to 2.3 min.", "BoltzTraP2, band interpolation and Boltzmann transport (28 atoms, 14 bands, 100 irreducible k-points): 4 s on 4 vCPUs (AMD EPYC).", "BoltzTraP2, band interpolation and search for valleys (28 atoms, 14 bands, 100 irreducible k-points): 2 s on 4 vCPUs (AMD EPYC).", "Together these used 38 vCPU-minutes."]}}